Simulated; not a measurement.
{"material": "amorphous Sb₂₆Ge₅Te₆₉", "family": "selector and phase-change alloys", "design": {"base": "Te", "second": "Sb", "second_percent": 26, "third": "Ge", "third_percent": 5, "fourth": null, "fourth_percent": 0}, "nominal_atomic_percent": {"Ge": 5.0, "Sb": 26.0, "Te": 69.0}, "method": "One cell of this glass, which learned potentials quenched from the melt and DFT then relaxed. One cell's values scatter about the glass's. The melts were cooled under a load, which was chosen to bring six trial glasses near their measured densities. So fast a quench leaves more disorder than a real glass has, and the composition may really crystallise or unmix. VASP then calculated the cells in r²SCAN+rVV10 at one k-point, without spin. A cell counts as relaxed if no force is over 0.15 eV/Å. A learned potential proposes how the ions follow a strain or a field, and directions in which it slides are pinned. That can leave one cell's modulus a fifth too high. The moduli are Voigt's averages, an upper bound. Neighbours are counted within 0.4 Å of the sum of their covalent radii but not across four-membered rings, and their means are over the atoms. The mean bond length averages each kind of bond's median. The formation energy is from the elements' crystals and molecules, whose runs had their own cutoff and k-meshes, with no correction. The electrons' responses are plain r²SCAN's. The spectrum is of independent electrons on a finer mesh, with the empty bands raised by HSE06's shift. Tauc's line is fitted where α is 100,000 to 400,000 per cm. The index is at 1550 nm, from that spectrum alone. The index leaves out the defects' absorption, below the Tauc gap or under 0.25 eV in r²SCAN. A nearly gapless cell's index can be a fifth from the others'.", "check_against_measurements": {"summary": "Against measurements on chalcogenide films and glasses, this method's mean error, and its root-mean-square error in a change, were: density 3% low and 4% (32 cases, and 1 with no value); Young's modulus 14% low and 20% (32 cases); index 7% high and 11% (18 cases); dielectric constant κ 4% high and 24% (8 cases, and 2 with no value); Tauc gap 22% low and 29% (27 cases). Over amorphous materials of all sorts, they were 1% high and 2% for 50 bond lengths, and 1% high and 13% for 53 coordination numbers. Between like materials the Tauc gap did no better than predicting no change. There were too few cases to judge dielectric constant κ. No formation energy or thermal conductivity was compared.", "properties": {"density": {"bar": "met", "least_change_taken_as_resolved": "10%"}, "Young's modulus": {"bar": "missed, with an error in a change of 20%, against a bar of 13% and 44% for predicting no change", "least_change_taken_as_resolved": "22%"}, "refractive index": {"bar": "missed, with an error in a change of 11%, against a bar of 3.5% and 22% for predicting no change", "least_change_taken_as_resolved": "13%"}, "mean bond length": {"bar": "missed, with an error in a change of 2.7% among films, against a bar of 2% and 22% for predicting no change", "least_change_taken_as_resolved": "4%"}, "mean coordination number": {"bar": "missed, with an error in a change of 13% (15% among films), against a bar of 10% and 69% for predicting no change", "least_change_taken_as_resolved": "17%"}}, "failed": {"Tauc gap, between like materials": "an error in a change of 29%, against a bar of 9% and 24% for predicting no change"}}, "atoms_in_the_cell": {"Ge": 5, "Sb": 26, "Te": 69}, "density_g_per_cm3": 5.849, "youngs_modulus_gpa": 23.547, "mean_coordination": 2.58, "mean_bond_length_angstrom": 2.871, "formation_energy_ev_per_atom": 0.022, "bulk_modulus_gpa": 18.152, "shear_modulus_gpa": 9.171, "failures": [], "structure_from_the_learned_potential": {"cubic_cell_side_angstrom": 14.949, "positions_angstrom": {"Ge": [[11.35, 0.07, 11.75], [8.092, 9.618, 9.587], [13.183, 8.082, 2.062], [8.874, 2.042, 8.533], [9.534, 5.204, 4.482]], "Sb": [[4.325, 6.068, 8.26], [3.523, 1.469, 5.358], [3.64, 1.825, 11.249], [0.309, 11.319, 14.16], [3.738, 9.107, 14.866], [14.559, 1.203, 12.619], [11.031, 3.675, 11.444], [6.518, 3.087, 3.04], [0.864, 8.453, 7.822], [14.335, 2.935, 3.004], [5.344, 12.013, 10.012], [11.643, 11.135, 11.883], [6.339, 2.724, 7.778], [6.95, 2.895, 13.444], [7.157, 6.66, 0.366], [4.638, 10.13, 6.69], [7.809, 14.108, 13.5], [10.791, 6.585, 14.304], [13.31, 12.595, 8.46], [14.864, 9.825, 5.394], [12.274, 13.329, 4.232], [6.859, 10.212, 3.238], [11.677, 8.525, 8.398], [10.102, 11.449, 1.754], [3.798, 5.764, 12.518], [14.898, 6.414, 13.801]], "Te": [[8.778, 1.352, 11.08], [13.7, 9.769, 9.902], [3.874, 3.874, 3.702], [7.258, 8.851, 5.758], [1.282, 3.484, 12.899], [9.237, 9.012, 14.227], [5.621, 4.284, 10.958], [2.32, 10.828, 8.636], [9.849, 8.622, 2.162], [9.221, 12.641, 4.136], [6.206, 0.495, 1.956], [10.655, 12.501, 9.563], [12.222, 0.127, 6.917], [7.824, 11.601, 11.278], [9.271, 5.093, 1.824], [1.934, 14.362, 11.338], [6.732, 5.161, 6.145], [12.424, 6.22, 11.918], [5.413, 4.337, 0.427], [4.664, 11.637, 13.584], [1.059, 0.413, 8.855], [12.896, 11.442, 2.081], [8.372, 6.041, 8.279], [10.57, 13.29, 13.709], [4.481, 11.543, 4.025], [11.933, 2.126, 13.707], [5.549, 0.287, 9.639], [13.444, 5.384, 1.061], [4.814, 0.902, 13.615], [13.778, 13.029, 11.77], [0.244, 13.783, 3.88], [8.935, 10.602, 7.298], [3.064, 7.415, 6.074], [0.031, 4.556, 10.24], [2.088, 9.845, 12.528], [2.27, 6.56, 0.735], [8.705, 5.334, 12.825], [13.358, 6.148, 8.089], [3.521, 14.193, 7.753], [10.421, 7.761, 5.038], [13.47, 8.888, 14.27], [0.802, 5.057, 4.305], [1.748, 10.874, 1.685], [2.152, 2.046, 1.677], [10.308, 1.801, 3.966], [6.704, 12.338, 0.486], [13.127, 7.058, 4.832], [5.514, 9.037, 9.42], [9.466, 14.801, 7.196], [1.354, 12.282, 6.242], [6.448, 1.114, 5.469], [12.414, 10.955, 6.186], [6.122, 12.587, 7.327], [0.192, 0.245, 0.378], [0.627, 4.17, 6.994], [10.464, 4.161, 8.195], [5.593, 7.919, 12.973], [8.617, 1.276, 0.343], [2.293, 6.858, 10.281], [3.25, 3.427, 7.87], [9.887, 7.977, 10.603], [1.03, 8.3, 2.644], [2.481, 13.38, 14.572], [13.198, 2.339, 9.845], [11.993, 0.546, 2.218], [12.042, 3.927, 4.664], [0.226, 1.235, 5.349], [3.511, 14.697, 2.973], [5.434, 7.813, 2.511]]}}, "structure_relaxed_by_dft": {"cubic_cell_side_angstrom": 15.185, "positions_angstrom": {"Ge": [[11.671, 15.18, 11.865], [8.374, 9.902, 9.678], [13.381, 8.427, 2.159], [8.877, 2.099, 8.637], [9.783, 5.348, 4.264]], "Sb": [[4.315, 6.182, 8.468], [3.508, 1.55, 5.399], [3.657, 1.777, 11.464], [0.383, 11.441, 14.437], [3.874, 9.336, 15.036], [14.948, 1.647, 13.08], [11.079, 3.603, 11.468], [6.515, 2.969, 2.947], [1.008, 8.686, 7.942], [14.576, 3.051, 3.204], [5.406, 12.037, 10.176], [11.958, 11.45, 12.049], [6.358, 2.805, 7.837], [7.063, 2.919, 13.578], [7.289, 6.713, 0.44], [4.791, 10.253, 6.814], [8.007, 14.256, 13.718], [11.003, 6.592, 14.448], [13.514, 12.82, 8.513], [0.012, 10.103, 5.512], [12.348, 13.641, 4.173], [6.91, 10.226, 3.339], [11.881, 9.055, 8.575], [10.21, 11.667, 1.746], [3.806, 5.9, 12.647], [0.063, 6.489, 14.291]], "Te": [[8.861, 1.481, 11.222], [14.134, 10.108, 9.987], [3.908, 3.839, 3.613], [7.503, 8.93, 5.878], [1.406, 3.652, 14.215], [9.537, 9.022, 14.476], [5.645, 4.401, 11.162], [2.457, 11.021, 8.665], [10.139, 8.785, 2.122], [9.361, 12.816, 4.131], [6.097, 0.342, 1.975], [10.887, 12.663, 9.663], [12.178, 0.077, 6.984], [7.988, 11.879, 11.365], [9.693, 5.164, 1.517], [1.961, 14.597, 11.635], [6.873, 5.136, 6.223], [13.192, 5.844, 11.584], [5.559, 4.402, 0.414], [4.852, 11.91, 13.799], [1.125, 0.495, 9.141], [13.036, 11.826, 2.014], [8.374, 6.141, 8.348], [10.769, 13.471, 13.916], [4.531, 11.48, 4.126], [12.134, 2.099, 13.777], [5.45, 0.262, 9.811], [13.706, 5.677, 1.346], [4.944, 0.941, 13.833], [13.946, 13.452, 12.001], [0.155, 14.078, 4.004], [9.161, 10.753, 7.28], [3.17, 7.557, 6.229], [14.859, 3.79, 10.67], [2.094, 9.78, 12.845], [2.34, 6.85, 0.871], [9.068, 5.345, 12.809], [13.203, 6.56, 8.098], [3.448, 14.517, 7.951], [10.613, 7.842, 5.088], [13.666, 9.024, 14.712], [0.9, 5.12, 4.525], [1.839, 11.15, 1.685], [2.065, 1.933, 1.587], [10.389, 1.949, 3.868], [6.931, 12.391, 0.412], [13.339, 7.161, 5.28], [5.834, 9.157, 9.602], [9.426, 15.048, 7.359], [1.326, 12.601, 6.27], [6.376, 1.129, 5.542], [12.684, 11.164, 6.195], [6.123, 12.763, 7.527], [0.165, 0.077, 0.423], [0.597, 4.332, 7.184], [10.451, 4.239, 8.306], [5.675, 7.975, 13.204], [8.658, 1.207, 0.313], [2.278, 6.854, 10.379], [3.191, 3.6, 7.942], [10.086, 8.169, 10.681], [1.093, 8.617, 2.797], [2.571, 13.571, 14.728], [12.978, 2.012, 9.464], [12.21, 0.663, 2.25], [12.119, 4.013, 4.78], [0.054, 1.282, 5.488], [3.46, 14.928, 3.126], [5.732, 7.668, 2.674]]}}, "run_times": ["melt and quench on a learned NEP in LAMMPS, and an anneal on PET-MAD-S 1.6, 6 runs (100 atoms): 871 to 1,270 s each on 4 vCPUs (AMD EPYC, Intel Xeon).", "r²SCAN+rVV10 relaxation in VASP, 5 runs (100 atoms): 744 to 2,014 s each on 16 vCPUs (AMD EPYC, Intel Xeon).", "a step, with no result, 3 runs: 124 to 149 s each on 16 vCPUs (AMD EPYC).", "r²SCAN+rVV10 elastic constants in VASP, 5 runs (100 atoms): 897 to 1,816 s each on 16 vCPUs (AMD EPYC, Intel Xeon).", "HSE06 levels in VASP, 3 runs (100 atoms): 175 to 264 s each on 16 vCPUs (AMD EPYC, Intel Xeon).", "r²SCAN optical spectrum in VASP, 3 runs (100 atoms): 507 to 870 s each on 16 vCPUs (AMD EPYC, Intel Xeon)."]}